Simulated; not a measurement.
{"formula": "NiPd2Se4", "space_group": "C2/m", "property": "optical response and colour of a metal", "method": {"name": "r²SCAN", "program": "dft", "known_error": "In our tests on 21 metals, its reflectance near 633 nm missed the measured one by 4 percentage points in the median, but by 19 to 28 in copper, TiN and AuAl₂, and in an earlier test by 38 in VN."}, "notes": ["The spectrum is that of independent particles, without local fields or spin–orbit coupling. The free electrons' damping isn't calculated, but taken as 0.1 eV. The transitions between bands are smeared by 0.1 eV, and their lifetimes, which would smooth peaks and dips, are left out.", "A reflectance is a flat surface's at normal incidence, and the colour is that of its mirror reflection in daylight. They and ε are means over polarisations. The film is free-standing and has that mean ε, and the sunlight is AM1.5G. The sphere is far smaller than the wavelength, and a value for a range is a mean over photon energy.", "The lowest plasmon is taken as the first energy at which ε₁ rises through zero with an ε₂ under 2, or under 5 if that zero is sharp. The strongest peak of energy loss can lie far higher. Over 8 eV ε₁ often grazes zero, so the plasmon can be many eV wide, and another zero could have counted. Its energy hasn't been tested against measurement."], "caution": "The crystal's structure or ground state is in some doubt; see the notes after the results.", "values": {"unscreened_plasma_energy_of_free_electrons_eV": 3.95, "least_unscreened_plasma_energy_over_polarisations_eV": 3.4, "polarisation_of_plasmon_and_onset": "in the direction in which the crystal conducts best", "lowest_plasmon_eV": 19.98, "interband_onset_eV": null, "reflectance_percent": {"450 nm": 55, "550 nm": 66, "633 nm": 69, "650 nm": 69}, "permittivity_at_633_nm": {"ε1": -12, "ε2": 15}, "interband_ε2": {"0.5 eV": 119, "0.75 eV": 81, "1 eV": 51, "1.25 eV": 36, "1.5 eV": 24, "2 eV": 14, "3 eV": 7.6, "5 eV": 4.0}, "plasmonic_quality_−ε1/ε2_at_633_nm": 0.8, "colour_CIELAB": {"L*": 85, "a*": -1, "b*": 8, "C*": 9}, "sunlight_absorbed_by_an_opaque_piece_percent": 30, "daylight_through_a_10_nm_film_percent": 31, "width_of_hyperbolic_range_eV": 0.0, "absorption_of_a_small_sphere_in_water_um2_per_um3": {"400 to 700 nm": 24, "700 to 1350 nm": 3.6}, "mean_interband_ε2_from_800_to_2500_nm": 58}, "structure": {"cell": {"a": 12.374, "b": 3.776, "c": 6.389, "beta": 120.41}, "sites": [["Ni", "2a", 0, 0, 0], ["Pd", "4i", 0.2637, 0, 0.2831], ["Se", "4i", 0.1073, 0, 0.4392], ["Se", "4i", 0.3713, 0, 0.0237]], "relaxed_in": "r²SCAN", "starting_structure": "a calculated one from the Alexandria database"}, "ground_state": {"method": "r²SCAN", "program": "dft", "energy_above_hull_meV_per_atom": 69, "magnetic_order": "none", "kind_of_order_is_decided_in_this_method": false}, "notes_on_the_results": {"notes": ["The free electrons' plasma energy is 3.95 eV (4.8 at 15° from a, 3.5 at 45° from c and 3.4 along b). The plasmon is given for light polarised in the direction in which the crystal conducts best. That polarisation's ε₁ first rises through zero at 5.55 eV, but with an ε₂ of 3.3 that is too damped to count as a plasmon. With such a loss a zero counts only if its width is under a fifth of its energy, and this one's width is 2.65 eV. The lowest zero that is sharp, or has little loss, is the plasmon at 19.98 eV.", "For light polarised in the direction in which the crystal conducts best, the ε₂ of the transitions between bands is already over 1 at 0.3 eV, the lowest energy that is looked at, so no onset is given. A clear window, in which it stays under 1 just above the plasmon, is looked for only where the plasmon lies under 5 eV.", "At 633 nm, depending on the polarisation, the reflectance runs from 65 to 73%, a contrast of 9 points by the unrounded values.", "The absorption of a small sphere of it in water has no strong, clear peak between 0.5 and 5 eV, but rises to 81 μm² per μm³ by 5 eV. The sphere's plasmon needs ε₁ near −3.5 and a small ε₂.", "From 4.95 eV to 6.14 eV, ε₁ is negative for one polarisation and positive for another, and that is the widest of several such stretches. But to count as hyperbolic it has to be larger in size than ε₂ in both, and no such range is 0.05 eV wide. Within that stretch it comes nearest at 5.50 eV, where ε is −1.2 + 3.3i perpendicular to the bc plane and 1.2 + 3.3i along b.", "The remaining notes are on the crystal's structure and ground state.", "Another structure of this formula, one from Alexandria in space group Imma, lies 42 meV per atom below the crystal.", "The magnetic order is undecided, since the lowest states are too close to rank with confidence."]}, "run_times": {"this_property": ["r²SCAN single point with independent-particle optics (7 atoms, 480 k-points, 240-point k-mesh for the optics, 115 bands, k·p interpolation between the k-points): 2.5 min on 4 vCPUs (Intel Xeon)."]}}